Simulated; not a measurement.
{"formula": "Sr4SBr6", "space_group": "P4_2/nmc", "property": "effective masses", "method": {"name": "r²SCAN+rVV10 without spin–orbit coupling or phonons, as the bare bands' conductivity masses, averaged over each edge's carriers at 300 K", "program": "The DFT code and BoltzTraP2 26.3.1", "known_error": "We have no test on bands as narrow as its holes', whose masses depend strongly on the functional, and whose real carriers often hop as small polarons, while in our tests the electrons' masses of 12 semiconductors were 8% off HSE06's."}, "notes": ["A carrier's mass is the harmonic mean over directions.", "The distance to the next band is the least at one k-point, among the states within 0.1 eV of the edge.", "A density-of-states mass gives the effective density of states at 300 K, and can lie under the conductivity mass where a band isn't parabolic.", "Spin–orbit coupling splits a degenerate valence top, and can make the holes' density-of-states mass lighter.", "The remaining notes are on the crystal's structure and ground state.", "The gap of a halide in r²SCAN+rVV10 is typically 25 to 35% too narrow, by our tests."], "structure": {"origin_choice": 2, "cell": {"a": 10.076, "c": 7.298}, "sites": [["Sr", "8g", 0.25, 0.0023, 0.0694], ["S", "2a", 0.75, 0.25, 0.75], ["Br", "4d", 0.25, 0.25, 0.3302], ["Br", "8f", 0.5414, 0.4586, 0.25]], "relaxed_in": "r²SCAN+rVV10", "starting_structure": "a calculated one from the Alexandria database"}, "values": {"electron_mass_mₑ": 0.37, "electron_masses_by_direction_mₑ": {"in the ab plane": 0.38, "along c": 0.34}, "electron_density_of_states_mass_mₑ": 0.36, "effective_density_of_conduction_states_at_300_K_per_cm3": 5.4e+18, "conduction_bottom_at": "Γ", "distance_to_the_next_conduction_band_eV": 0.75, "hole_mass_mₑ": 23, "hole_masses_by_direction_mₑ": {"in the ab plane": 19, "along c": 36}, "hole_density_of_states_mass_mₑ": 18, "effective_density_of_valence_states_at_300_K_per_cm3": 1.9e+21, "valence_top_at": "M", "distance_to_the_next_valence_band_eV": 0.0}, "ground_state": {"method": "r²SCAN+rVV10", "program": "dft", "energy_above_hull_meV_per_atom": 45, "magnetic_order": "none"}, "notes_on_the_results": {"notes": ["Two bands meet at the valence top, to within 5 meV."]}, "run_times": {"this_property": ["r²SCAN+rVV10 single point with band energies, 6 runs (22 atoms, 16 k-points): from 5 s (bands at 15 k-points) to 68 s (bands at 320 k-points) on 16 vCPUs, summing to 3.8 min.", "r²SCAN+rVV10 single point with band energies (22 atoms, 16 k-points, bands at 1 k-point): 40 s on 4 vCPUs (Intel Xeon).", "BoltzTraP2, band interpolation and Boltzmann transport (22 atoms, 7 bands, 197 irreducible k-points): 3 s on 4 vCPUs (AMD EPYC).", "Together these used 64 vCPU-minutes."]}}